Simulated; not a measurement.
{"formula": "Er2S3", "space_group": "Pnma", "property": "effective masses", "method": {"name": "r²SCAN without spin–orbit coupling or phonons, as the bare bands' conductivity masses, averaged over each edge's carriers at 300 K", "program": "Our DFT code and BoltzTraP2 26.3.1", "known_error": "We have no test with 4f electrons in the core, and in our tests against HSE06 with spin–orbit coupling, r²SCAN's mean masses were 8% off for the electrons of 12 semiconductors and 13% off for the holes of nine, which were mostly too light."}, "notes": ["A carrier's mass is the harmonic mean over directions.", "The distance to the next band is the least at one k-point, among the states within 0.1 eV of the edge.", "Real 4f levels, which are left out, can lie within the gap, and then take the place of a band edge.", "The remaining notes are on the crystal's structure and ground state.", "A real form can lie above another if it is made at high pressure or temperature. DFT can also misrank two forms, as r²SCAN puts rutile above anatase, and hcp Co above bcc.", "Er is calculated as trivalent, with its 4f electrons held in the core, so their moment and levels are left out. Its PAW file is pslibrary's, regenerated with an added f projector that was set by agreement with VASP."], "caution": "The crystal's structure or ground state is in some doubt; see the notes after the results.", "structure": {"cell": {"a": 10.512, "b": 3.818, "c": 10.408}, "sites": [["Er", "4c", 0.0105, 0.25, 0.1868], ["Er", "4c", 0.1917, 0.25, 0.5039], ["S", "4c", 0.1187, 0.25, 0.9443], ["S", "4c", 0.2733, 0.25, 0.1944], ["S", "4c", 0.4538, 0.25, 0.8729]], "relaxed_in": "r²SCAN", "starting_structure": "a calculated one from the Materials Project"}, "values": {"electron_mass_mₑ": 0.45, "electron_masses_by_direction_mₑ": {"along b": 0.35, "along c": 0.48, "along a": 0.56}, "electron_density_of_states_mass_mₑ": 0.45, "effective_density_of_conduction_states_at_300_K_per_cm3": 7.6e+18, "conduction_bottom_at": "Γ", "distance_to_the_next_conduction_band_eV": 0.91, "hole_mass_mₑ": 0.74, "hole_masses_by_direction_mₑ": {"along c": 0.43, "along a": 0.86, "along b": 1.8}, "hole_density_of_states_mass_mₑ": 0.82, "effective_density_of_valence_states_at_300_K_per_cm3": 1.8e+19, "valence_top_at": "Γ", "distance_to_the_next_valence_band_eV": 0.23}, "ground_state": {"method": "r²SCAN", "program": "our DFT code", "energy_above_hull_meV_per_atom": 21, "magnetic_order_without_4f_moments": "none"}, "notes_on_the_results": {"notes": ["The remaining notes are on the crystal's structure and ground state.", "The crystal lies 21 meV per atom above another structure of this formula, one built by analogy with a form of Tm₂S₃, in space group Ia-3.", "At its size, the gap in r²SCAN is typically 20 to 40% too narrow, by our tests, and can be under half the real one."]}, "run_times": {"this_property": ["Our DFT code, r²SCAN single point with band energies, 6 runs (20 atoms, 72 k-points): from 11 s (bands at 32 k-points) to 46 s (bands at 320 k-points) on 16 vCPUs, summing to 2.4 min.", "BoltzTraP2, band interpolation and Boltzmann transport (20 atoms, 5 bands, 456 irreducible k-points): 13 s on 4 vCPUs (AMD EPYC).", "Together these used 38 vCPU-minutes."]}}